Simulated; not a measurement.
{"formula": "Ta2Fe3Ge", "space_group": "P6_3/mmc", "property": "Bader charges", "method": {"name": "r²SCAN, with Bader's analysis of the density", "program": "our DFT code", "known_error": "In our tests on over 100 crystals, our DFT code's and VASP's mean charges of an element differed by 0.01 e in the median, and by about 0.3 e at most, in perchlorates, where our DFT code's match a calculation with all the electrons."}, "notes": ["A Bader charge is not an oxidation state: in a salt it's usually smaller, and in an alloy it also counts how the atoms share the space.", "Our own script averages the atoms' charges, and gives any maximum of the density on a bond between two like atoms of a non-metal or metalloid to those atoms.", "Electrons between the atoms, as in an electride, count as an atom's unless the density has a maximum there.", "The values leave out spin–orbit coupling.", "The remaining notes are on the crystal's structure and ground state.", "r²SCAN can give a metal moments that are too large, or that the real one lacks, and can choose the wrong order."], "values": {"mean_charges_e": {"Ta": 0.87, "Fe": -0.31, "Ge": -0.8}, "mean_basin_volumes_Å3": {"Ta": 15.0, "Fe": 12.2, "Ge": 15.3}}, "structure": {"cell": {"a": 4.84, "c": 8.063}, "sites": [["Ta", "4f", "1/3", "2/3", 0.0649], ["Fe", "6h", 0.828, 0.656, 0.25], ["Ge", "2a", 0, 0, 0]], "relaxed_in": "r²SCAN", "starting_structure": "a calculated one, made by putting other elements into a structure from the Materials Project or the Crystallography Open Database and relaxing it with the learned potential PET-OMat"}, "ground_state": {"method": "r²SCAN", "program": "our DFT code", "energy_above_hull_meV_per_atom": 0, "magnetic_order": "antiferromagnetic"}, "run_times": {"this_property": ["Our DFT code, r²SCAN single point with Bader charges (12 atoms, 600 k-points, spin-polarised): 39 s on 16 vCPUs (AMD EPYC)."]}}